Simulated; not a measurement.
{"material": "amorphous Sb₃₁As₅Te₆₄", "family": "selector and phase-change alloys", "design": {"base": "Te", "second": "Sb", "second_percent": 31, "third": "As", "third_percent": 5, "fourth": null, "fourth_percent": 0}, "nominal_atomic_percent": {"As": 5.0, "Sb": 31.0, "Te": 64.0}, "method": "One cell of this glass, which learned potentials quenched from the melt and DFT then relaxed. One cell's values scatter about the glass's. The melts were cooled under a load, which was chosen to bring six trial glasses near their measured densities. So fast a quench leaves more disorder than a real glass has, and the composition may really crystallise or unmix. The cells were relaxed in r²SCAN+rVV10 at one k-point, without spin, first by VASP and then more tightly by our DFT code, which moved this cell's atoms by up to 0.70 Å. The density, the neighbours, the spectrum and HSE06's levels are our DFT code's, of the cells as it left them. The moduli, the formation energy and any dielectric constant are VASP's, of the cells as VASP had left them. A cell counts as relaxed if no force is over 0.15 eV/Å. A learned potential proposes how the ions follow a strain or a field, and directions in which it slides are pinned. That can leave one cell's modulus a fifth too high. The moduli are Voigt's averages, an upper bound. Neighbours are counted within 0.4 Å of the sum of their covalent radii but not across four-membered rings, and their means are over the atoms. The mean bond length averages each kind of bond's median. The formation energy is from the elements' crystals and molecules, whose runs had their own cutoff and k-meshes, with no correction. The electrons' responses are plain r²SCAN's. The spectrum is our DFT code's, of independent electrons on a 2×2×2 mesh, with the empty bands raised by HSE06's shift. Tauc's line is fitted where α is 100,000 to 400,000 per cm. The index is at 1550 nm, from that spectrum alone. The index leaves out the defects' absorption, below the Tauc gap or under 0.25 eV in r²SCAN. A nearly gapless cell's index can be a fifth from the others'. In plain r²SCAN this cell's gap is 0.50 eV at Γ, but 0.42 eV on the spectrum's mesh, so a gap at Γ overstates its band gap.", "check_against_measurements": {"summary": "Against measurements on chalcogenide films and glasses, this method's mean error, and its root-mean-square error in a change, were: density 3% low and 4% (32 cases, and 1 with no value); Young's modulus 14% low and 20% (32 cases); index 7% high and 11% (18 cases); dielectric constant κ 4% high and 24% (8 cases, and 2 with no value); Tauc gap 22% low and 29% (27 cases). Over amorphous materials of all sorts, they were 1% high and 2% for 50 bond lengths, and 1% high and 13% for 53 coordination numbers. Between like materials the Tauc gap did no better than predicting no change. There were too few cases to judge dielectric constant κ. No formation energy or thermal conductivity was compared. The check didn't have our DFT code's relaxation, spectra and levels, so the errors with those are untested.", "properties": {"density": {"bar": "met", "least_change_taken_as_resolved": "10%"}, "Young's modulus": {"bar": "missed, with an error in a change of 20%, against a bar of 13% and 44% for predicting no change", "least_change_taken_as_resolved": "22%"}, "refractive index": {"bar": "missed, with an error in a change of 11%, against a bar of 3.5% and 22% for predicting no change", "least_change_taken_as_resolved": "13%"}, "mean bond length": {"bar": "missed, with an error in a change of 2.7% among films, against a bar of 2% and 22% for predicting no change", "least_change_taken_as_resolved": "4%"}, "mean coordination number": {"bar": "missed, with an error in a change of 13% (15% among films), against a bar of 10% and 69% for predicting no change", "least_change_taken_as_resolved": "17%"}}, "failed": {"Tauc gap, between like materials": "an error in a change of 29%, against a bar of 9% and 24% for predicting no change"}}, "atoms_in_the_cell": {"As": 5, "Sb": 31, "Te": 64}, "density_g_per_cm3": 5.884, "youngs_modulus_gpa": null, "mean_coordination": 2.62, "mean_bond_length_angstrom": 2.889, "formation_energy_ev_per_atom": 0.014, "refractive_index": 5.355, "tauc_gap_ev": 0.637, "bulk_modulus_gpa": null, "shear_modulus_gpa": null, "hse06_gap_between_levels_at_gamma_ev": 0.742, "failures": ["It gave no response to a field. As VASP had left it, its gap in r²SCAN is under 0.25 eV, which is too narrow for a finite field."], "structure_from_the_learned_potential": {"cubic_cell_side_angstrom": 14.919, "positions_angstrom": {"As": [[10.396, 1.229, 9.626], [6.989, 5.035, 12.262], [6.074, 4.922, 6.455], [7.457, 9.836, 3.837], [5.684, 5.244, 8.846]], "Sb": [[0.14, 10.565, 3.362], [7.881, 3.986, 0.923], [7.07, 6.93, 1.534], [13.597, 7.601, 12.041], [3.781, 0.815, 5.358], [0.053, 14.719, 1.373], [8.982, 3.178, 4.714], [2.328, 9.843, 11.153], [3.119, 6.312, 13.071], [14.881, 7.126, 1.349], [9.92, 11.227, 10.706], [2.4, 13.728, 9.412], [11.077, 14.585, 3.547], [8.041, 10.668, 6.882], [5.26, 7.295, 5.459], [9.936, 10.114, 2.843], [12.712, 6.94, 8.022], [13.152, 3.685, 10.228], [12.343, 11.083, 7.152], [2.74, 13.339, 13.427], [13.63, 0.056, 12.252], [13.908, 14.885, 7.705], [4.005, 10.424, 4.807], [7.738, 10.785, 14.576], [1.55, 3.086, 3.172], [11.665, 7.048, 4.068], [1.574, 6.184, 8.979], [9.783, 14.692, 7.402], [14.163, 11.144, 14.13], [14.3, 3.769, 14.359], [5.935, 12.05, 11.432]], "Te": [[6.564, 2.835, 9.411], [5.882, 2.993, 13.486], [1.822, 4.966, 0.672], [3.026, 13.088, 3.962], [14.426, 4.698, 7.494], [14.13, 5.724, 3.754], [4.545, 5.889, 2.885], [2.331, 7.004, 6.183], [11.816, 9.819, 12.69], [8.103, 7.38, 4.384], [3.449, 3.551, 12.266], [0.543, 12.336, 11.66], [5.491, 13.878, 0.05], [9.565, 13.341, 12.833], [7.818, 0.777, 3.592], [12.573, 6.078, 14.621], [2.14, 9.728, 6.85], [12.004, 2.447, 12.684], [1.088, 1.481, 5.602], [10.361, 12.113, 5.327], [5.878, 7.054, 13.696], [7.73, 9.592, 11.489], [9.252, 3.619, 9.307], [8.041, 6.707, 8.373], [0.972, 1.004, 13.682], [11.115, 1.377, 1.022], [10.312, 4.298, 2.337], [0.358, 1.189, 9.857], [10.799, 5.498, 6.246], [8.388, 0.989, 0.422], [11.423, 6.033, 10.483], [9.29, 4.959, 13.404], [2.191, 8.688, 2.679], [5.62, 12.997, 2.712], [1.415, 12.064, 1.068], [9.049, 12.481, 1.636], [10.551, 9.29, 8.379], [13.817, 2.596, 2.192], [0.783, 12.775, 7.097], [4.359, 14.778, 11.562], [2.914, 1.062, 1.866], [5.809, 12.303, 6.079], [3.659, 3.828, 6.095], [3.194, 3.612, 8.877], [4.184, 11.301, 9.285], [8.466, 0.37, 11.236], [12.549, 13.716, 14.853], [6.173, 8.745, 8.152], [7.986, 12.741, 8.895], [0.955, 8.726, 13.65], [13.471, 8.798, 5.493], [5.953, 3.43, 3.228], [5.85, 9.624, 1.692], [3.954, 7.473, 10.537], [7.356, 1.136, 6.406], [9.391, 8.527, 0.362], [12.051, 13.37, 9.307], [11.416, 1.764, 5.48], [13.705, 13.705, 3.963], [13.037, 9.688, 1.628], [0.429, 4.908, 11.612], [4.181, 10.697, 13.28], [4.429, 0.186, 8.026], [14.73, 8.759, 9.437]]}}, "structure_relaxed_by_dft": {"cubic_cell_side_angstrom": 15.148, "positions_angstrom": {"As": [[10.526, 1.45, 10.535], [7.112, 4.991, 12.479], [6.29, 5.104, 6.711], [7.438, 9.956, 3.743], [5.931, 5.44, 9.153]], "Sb": [[0.23, 10.581, 3.284], [7.921, 3.808, 0.891], [7.151, 7.003, 1.476], [13.802, 7.651, 12.004], [3.821, 0.708, 5.445], [14.974, 14.636, 1.47], [9.188, 3.2, 4.806], [2.366, 10.086, 11.346], [3.297, 6.491, 13.327], [15.126, 7.27, 1.222], [9.986, 11.545, 10.872], [2.396, 13.896, 9.445], [11.164, 14.742, 3.501], [8.189, 10.807, 7.022], [5.57, 7.502, 5.744], [9.936, 10.368, 2.848], [12.879, 7.155, 7.969], [13.511, 3.827, 10.075], [12.569, 11.324, 7.481], [2.46, 13.732, 13.562], [13.775, 0.076, 12.293], [14.075, 14.94, 7.839], [4.052, 10.69, 4.817], [7.926, 10.999, 14.632], [1.623, 3.062, 3.249], [11.855, 7.082, 4.015], [1.698, 6.32, 9.185], [10.131, 15.06, 7.464], [14.25, 10.998, 14.257], [14.36, 3.949, 14.586], [5.786, 12.448, 11.534]], "Te": [[6.781, 2.97, 9.481], [5.81, 3.047, 13.69], [1.656, 4.968, 0.547], [3.146, 13.353, 3.875], [14.704, 4.867, 7.63], [14.385, 5.752, 3.751], [4.809, 6.004, 2.824], [2.599, 7.159, 6.521], [12.07, 9.811, 12.722], [8.276, 7.598, 4.441], [3.486, 3.763, 12.403], [0.515, 12.567, 11.851], [5.867, 14.489, 0.245], [9.63, 13.723, 12.905], [7.99, 0.837, 3.713], [12.688, 6.176, 14.81], [2.111, 9.931, 6.821], [11.983, 2.397, 12.636], [1.186, 1.575, 5.703], [10.514, 12.71, 5.842], [6.096, 7.123, 13.822], [7.955, 9.803, 11.96], [9.504, 3.519, 9.201], [8.259, 6.853, 9.248], [0.756, 1.019, 13.907], [11.652, 1.025, 0.958], [10.371, 4.118, 2.36], [0.317, 1.15, 9.876], [10.899, 5.724, 6.256], [8.293, 0.872, 0.454], [11.711, 6.102, 10.518], [9.389, 4.924, 13.671], [2.148, 8.543, 2.742], [5.931, 13.166, 2.779], [1.324, 12.243, 1.01], [9.147, 12.838, 1.842], [10.748, 9.492, 8.568], [13.936, 3.193, 2.6], [0.87, 13.018, 7.14], [4.352, 14.997, 11.737], [2.7, 0.971, 1.818], [5.894, 12.378, 6.147], [3.955, 3.945, 6.257], [3.328, 3.807, 8.993], [4.175, 11.478, 9.365], [8.283, 0.609, 11.59], [12.656, 13.812, 14.894], [6.432, 8.797, 8.34], [8.114, 12.824, 9.051], [0.955, 8.838, 13.823], [13.673, 8.789, 5.417], [6.113, 3.516, 3.378], [5.959, 9.626, 1.535], [3.952, 7.663, 10.79], [7.59, 0.647, 6.502], [9.744, 9.027, 0.338], [12.518, 13.244, 9.596], [11.591, 1.715, 5.652], [13.668, 13.408, 3.849], [13.269, 9.73, 1.614], [0.36, 4.832, 11.846], [4.154, 11.04, 13.476], [4.365, 0.307, 8.161], [14.933, 8.915, 9.58]]}}, "structure_as_vasp_had_left_it": {"cubic_cell_side_angstrom": 15.136, "positions_angstrom": {"As": [[10.349, 1.407, 9.844], [7.11, 5.042, 12.463], [6.268, 5.117, 6.623], [7.517, 9.937, 3.803], [5.889, 5.513, 9.044]], "Sb": [[0.174, 10.559, 3.372], [7.898, 3.77, 0.902], [7.191, 7.016, 1.49], [13.767, 7.627, 12.088], [3.839, 0.742, 5.506], [14.993, 14.702, 1.498], [9.18, 3.183, 4.833], [2.389, 10.015, 11.342], [3.215, 6.408, 13.351], [0.037, 7.215, 1.249], [10.057, 11.537, 10.831], [2.347, 13.902, 9.501], [11.185, 14.744, 3.603], [8.184, 10.779, 6.987], [5.536, 7.52, 5.675], [9.999, 10.335, 2.84], [12.886, 7.078, 8.039], [13.412, 3.715, 10.241], [12.486, 11.336, 7.273], [2.46, 13.661, 13.576], [13.747, 0.075, 12.343], [14.181, 15.067, 7.674], [4.039, 10.668, 4.794], [7.924, 10.949, 14.668], [1.674, 3.116, 3.211], [11.881, 7.049, 4.025], [1.654, 6.297, 9.196], [10.013, 14.912, 7.534], [14.281, 11.006, 14.3], [14.327, 3.873, 14.477], [5.794, 12.437, 11.538]], "Te": [[6.611, 3.044, 9.445], [5.876, 3.013, 13.601], [1.79, 4.979, 0.582], [3.148, 13.358, 3.907], [14.677, 4.812, 7.701], [14.433, 5.75, 3.805], [4.809, 6.037, 2.862], [2.603, 7.126, 6.514], [12.06, 9.848, 12.759], [8.314, 7.56, 4.47], [3.495, 3.688, 12.391], [0.509, 12.513, 11.848], [5.833, 14.472, 0.235], [9.745, 13.829, 12.786], [7.959, 0.83, 3.735], [12.699, 6.16, 14.8], [2.129, 9.899, 6.831], [12.187, 2.488, 12.759], [1.21, 1.674, 5.764], [10.387, 12.451, 5.587], [6.02, 7.113, 13.864], [7.971, 9.848, 11.885], [9.336, 3.658, 9.043], [8.183, 6.944, 9.228], [0.793, 0.985, 13.919], [11.644, 1.096, 1.048], [10.388, 4.061, 2.359], [0.305, 1.17, 9.906], [10.922, 5.658, 6.267], [8.24, 0.846, 0.391], [11.652, 6.071, 10.567], [9.372, 4.933, 13.679], [2.166, 8.608, 2.756], [5.93, 13.158, 2.802], [1.327, 12.273, 1.087], [9.147, 12.786, 1.791], [10.752, 9.498, 8.527], [13.976, 3.206, 2.609], [0.881, 12.989, 7.17], [4.331, 14.989, 11.773], [2.737, 0.964, 1.854], [5.915, 12.398, 6.104], [3.926, 3.942, 6.253], [3.351, 3.758, 9.028], [4.145, 11.502, 9.362], [8.363, 0.605, 11.348], [12.632, 13.841, 14.982], [6.307, 8.84, 8.336], [8.121, 12.813, 9.017], [0.977, 8.819, 13.845], [13.686, 8.777, 5.455], [6.091, 3.527, 3.383], [5.98, 9.621, 1.614], [3.964, 7.613, 10.804], [7.486, 0.735, 6.518], [9.691, 8.913, 0.312], [12.384, 13.408, 9.317], [11.563, 1.69, 5.723], [13.721, 13.468, 3.95], [13.265, 9.692, 1.627], [0.362, 4.87, 11.858], [4.191, 11.002, 13.472], [4.385, 0.264, 8.215], [14.945, 8.848, 9.609]]}}, "notes_on_the_results": {"why_null": "Values of youngs_modulus_gpa, bulk_modulus_gpa and shear_modulus_gpa that aren't known to be sound are left out."}, "run_times": ["melt and quench on a learned NEP in LAMMPS, and an anneal on PET-MAD-S 1.6, 6 runs (100 atoms): 632 to 905 s each on 4 vCPUs (Intel Xeon).", "r²SCAN+rVV10 relaxation in our DFT code, 6 runs (100 atoms): 159 to 1,026 s each on 8 vCPUs (AMD EPYC, Intel Xeon).", "r²SCAN optical spectrum and HSE06 levels in our DFT code, 6 runs (100 atoms): 130 to 455 s each on 16 vCPUs (AMD EPYC, Intel Xeon)."]}